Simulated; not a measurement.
{"formula": "RhSi", "space_group": "P2_1/c", "property": "relaxed structure and ground state", "method": {"name": "vdW-DF-cx", "program": "VASP 6.6.1", "in_general": "The crystal is relaxed with density functional theory in VASP, a plane-wave PAW code, using vdW-DF-cx, a nonlocal van der Waals functional, with spin. DFT starts from a learned potential's guess (PET-MAD or PET-OMat) where that lies near the starting structure, and from the starting structure too where the guess goes far. A few collinear magnetic orders are tried wherever a moment survives, and the relaxation keeps the starting symmetry unless such an order lowers it. All this is at 0 K, for perfectly ordered crystals, without zero-point energy, spin–orbit coupling or a Hubbard U. VASP gives the energies, forces and stresses, and our own optimiser moves the atoms and the cell, with the stress corrected for the finite cutoff."}, "values": {"volume_Å3_per_atom": 13.11, "density_g_per_cm3": 8.3, "formation_energy_eV_per_atom": -0.83, "band_gap_eV": 0.0, "magnetic_order": "none"}, "structure": {"cell": {"a": 4.586, "b": 4.582, "c": 5.551, "beta": 115.95}, "sites": [["Rh", "4e", 0.1995, 0.1454, 0.3853], ["Si", "4e", 0.2909, 0.648, 0.5641]], "relaxed_in": "vdW-DF-cx", "starting_structure": "a measured one from the Crystallography Open Database", "before_relaxation": {"space_group": "P2_1/c", "cell": {"a": 4.588, "b": 4.568, "c": 5.535, "beta": 115.92}, "sites": [["Rh", "4e", 0.1994, 0.1499, 0.3994], ["Si", "4e", 0.303, 0.638, 0.606]]}}, "measured": ["Measured at an unlisted temperature: a = 4.588 Å, b = 4.568 Å, c = 5.535 Å and β = 115.92° (Schellenberg et al., Journal of the Less-Common Metals 109, 261, 1985; COD 1540903). The relaxed volume is 0.5% larger. In the measured cell, the relaxed fractional coordinates put every atom within 0.22 Å of its measured place."], "notes_on_the_results": {"notes": ["Relaxed RhSi: space group P2_1/c, 8 atoms in the primitive cell, 13.11 Å³ per atom, 8.30 g/cm³", "Neighbours: Rh has 7 Si (6 at 2.41 to 2.57 and 1 at 2.92 Å) and 6 Rh at 2.81 to 2.96 Å. Si has 7 Rh (6 at 2.41 to 2.57 and 1 at 2.92 Å) and 4 Si (1 at 2.69, 1 at 2.79 and 2 at 2.93 Å).", "DFT ends in this structure both from the starting structure and from a learned potential's guess.", "Formation energy: −0.830 eV per atom, from fcc Rh (space group Fm-3m) and Si (space group Fd-3m).", "Magnetism: no moments. No lower state came from starting with parallel spins.", "Band gap (vdW-DF-cx): none, as the valence and conduction bands overlap, by at least 0.42 eV. The density of states at the Fermi level, averaged over about 0.1 eV, is 0.07 per eV per atom."]}, "run_times": {"this_calculation": ["VASP, vdW-DF-cx single point, 5 runs (8 atoms): from 41 s (48 k-points, spin-polarised, light settings) to 2.2 min (420 k-points) on 16 vCPUs, summing to 6.6 min.", "The learned potential PET-OMat, finite-difference Hessian to precondition DFT's relaxation, 2 runs (8 atoms): 13 s each on 4 vCPUs (AMD EPYC).", "VASP, vdW-DF-cx relaxation, 2 runs (8 atoms): 3.1 min (72 k-points, 6 steps) and 4.5 min (192 k-points, 4 steps) on 16 vCPUs (Intel Xeon).", "VASP, vdW-DF-cx single point with band energies (8 atoms, 420 k-points, bands at 1,451 k-points): 6.6 min on 16 vCPUs (AMD EPYC).", "Together these used 5.6 vCPU-hours."]}}